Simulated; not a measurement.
{"material": "amorphous SiO₂/largely crystalline HfO₂ with an oxide layer of 50% Mo and 50% Ti", "family": "dipole layers between amorphous silica and largely crystalline hafnia", "design": {"dopant": "Mo", "codopant": "Ti", "share": 50}, "added_cations_1e14_per_cm2": {"Mo": 3.63, "Ti": 3.63}, "method": "Learned potentials made this structure. NEP89 quenched the two films, and PET-MAD relaxed them, and then, with every mass set to 25 u, melted the middle of the stack at 5000 K, held it at 3200 K for 4.5 ps, cooled it to 1400 K in 9 ps and then to 100 K, and relaxed it. r²SCAN at 500 eV (PAW, Γ point, dipole correction) then relaxed it for up to 12 steps, towards 0.12 eV/Å. Atoms tagged 0 stayed where the potentials put them, and those tagged 2 moved as one body. The undoped stacks' and crystalline oxides' values were calculated beforehand in the DFT code, with the same PAW files. A threshold shift is the vacuum step of a blank, which is the same stack with a layer of HfO₂, less this stack's.", "check_against_measurements": "This method missed its check: for six elements, differences between mean shifts were 0.32 V off, where 0.25 was allowed and predicting no change gives 0.44. That supports a large change's direction, and not its size. The other quantities are unchecked. No measured shift was compared for Mo. Measured with Ti alone, in other stacks: about +0.25 V for 1 nm of its oxide (Maeng et al., Applied Physics Letters 96, 082905, 2010).", "limits": "There is no silicon channel, gate metal or fixed charge, and the layer was put at the interface by hand. The potentials have no explicit long-range electrostatics. PET-MAD's energies favour large dipoles more than r²SCAN's do, so it probably exaggerates differences between layers. The slab's free faces can set its gap. The melt's height is fixed by an assumed volume for each oxide, which the added thickness mostly repeats.", "note": "This is one small glass. Its step scatters from glass to glass by 0.6 to 1.2 V, depending on the layer, so only the mean of many is a prediction. A state's shares are as the DFT code divides it among the atoms, and another division would give other shares.", "zero_of_the_shifts": "The blank only adds HfO₂ to HfO₂, which should shift nothing, yet its vacuum step lies 0.26 ± 0.05 V from that of the stack with no layer, for an unknown cause. So the zero of these shifts is unsure by about that much, and those from the blank were mostly more negative than the measured ones.", "threshold_shift_of_all_cells_V": {"mean": -0.268, "standard_error": 0.067, "cells": 127, "mean_from_the_stack_with_no_layer": -0.002}, "r2SCAN": {"vacuum_step_hafnia_less_silica_eV": -0.688, "slab_gap_eV": 2.715, "highest_filled_state_shares": {"O": 0.96, "Si": 0.0, "Hf": 0.04, "Ti": 0.0, "Mo": 0.0}, "lowest_empty_state_shares": {"O": 0.36, "Si": 0.0, "Hf": 0.02, "Ti": 0.14, "Mo": 0.49}, "threshold_shift_V": 0.141, "largest_force_left_eV_per_angstrom": 0.226, "dopants": {"Mo": {"effective_coordination_number": 4.28, "oxygen_bond_angstrom": 1.814, "share_of_its_oxygens_on_Si": 0.05, "share_of_its_oxygens_on_Hf": 0.68}, "Ti": {"effective_coordination_number": 4.3, "oxygen_bond_angstrom": 1.862, "share_of_its_oxygens_on_Si": 0.18, "share_of_its_oxygens_on_Hf": 0.59}}, "Si_O_Si_bridges": 46, "oxygens_on_one_Si": 4, "O_O_bonds": 0}, "structure_from_the_learned_potentials": {"cell_angstrom": [10.5, 10.5, 30.0], "elements": "O O Si Si O O O O O Si O O O Si Si Si O O Si O Si O O Si O Si O Si O O O O O O O Si Si O Si O Si Si Si O O O Si Si O Si O O O O Si O O Si O O O O O O Si O O O O O Si O Hf O O O O Hf Hf Hf O O O O O Hf O Hf O Hf O O O O Hf Hf O O Hf O O O Hf Hf Hf O O O O Hf O O Hf O O Hf Hf O O O O O O O O Hf O Hf O O O O Hf O O O Hf Hf O Hf O O Hf O O O Ti O O Ti O O O O O Mo O O O Mo O Ti O O O Ti O O O Mo O Mo", "tags": "0101110001010011111010110011101101100000001000010100000110111011010100112212122211112121211122221212111212221122211211221221111211121221222112121111111111111111111111111111", "positions_angstrom": [[4.548, 9.423, 6.384], [9.872, 3.409, 9.481], [1.286, 8.733, 8.993], [0.706, 2.528, 9.854], [5.665, 2.595, 18.642], [3.667, 1.522, 10.896], [8.358, 1.677, 8.554], [8.595, 7.397, 7.848], [8.01, 4.345, 7.659], [4.261, 6.46, 10.4], [7.079, 8.586, 5.894], [0.568, 1.501, 11.089], [4.397, 6.359, 8.771], [4.321, 5.8, 7.274], [5.17, 8.56, 12.234], [3.851, 0.704, 12.281], [8.83, 8.208, 10.544], [7.738, 4.138, 11.411], [9.116, 5.099, 11.31], [0.946, 1.65, 8.536], [9.358, 7.234, 9.302], [2.76, 8.645, 8.306], [5.94, 1.17, 9.772], [4.018, 3.38, 13.587], [8.089, 6.135, 5.668], [7.242, 4.876, 6.315], [6.746, 8.196, 12.198], [4.625, 2.133, 9.775], [5.081, 10.18, 12.234], [6.336, 0.711, 5.412], [4.385, 8.0, 10.908], [0.228, 4.783, 11.728], [6.229, 2.314, 7.452], [5.386, 3.86, 12.81], [8.969, 10.398, 20.88], [0.662, 1.818, 6.926], [0.393, 9.435, 6.318], [3.767, 2.085, 8.386], [6.037, 2.273, 5.854], [2.039, 2.406, 6.35], [8.977, 3.139, 8.123], [6.831, 1.205, 8.452], [1.061, 0.062, 11.655], [0.237, 0.528, 6.019], [6.647, 10.227, 7.831], [4.456, 2.57, 5.713], [3.451, 2.866, 6.969], [8.309, 7.836, 12.084], [1.895, 8.942, 5.877], [1.89, 4.601, 11.484], [9.952, 2.892, 6.84], [6.951, 3.549, 5.342], [3.434, 4.455, 7.251], [9.718, 8.455, 5.725], [8.378, 7.651, 6.26], [2.826, 5.845, 10.945], [1.898, 3.555, 10.226], [3.227, 8.516, 6.732], [9.084, 8.476, 13.374], [8.263, 1.579, 13.664], [2.462, 10.409, 12.428], [3.613, 6.975, 6.404], [5.286, 3.549, 10.191], [5.601, 5.823, 11.092], [6.135, 9.835, 6.334], [9.034, 5.753, 9.829], [0.512, 7.299, 9.17], [8.731, 6.281, 12.359], [0.296, 9.447, 7.932], [5.799, 5.492, 6.708], [6.087, 4.31, 11.416], [1.162, 9.507, 10.422], [1.361, 0.152, 23.128], [5.196, 8.906, 22.649], [9.08, 7.111, 20.604], [10.492, 0.156, 24.601], [1.17, 7.235, 20.974], [9.198, 1.902, 24.228], [1.36, 7.152, 23.127], [9.198, 8.9, 24.231], [4.241, 6.514, 15.885], [6.837, 7.073, 17.158], [9.675, 0.605, 18.543], [3.762, 3.455, 20.675], [5.241, 7.155, 24.607], [7.593, 7.197, 19.189], [8.052, 0.152, 24.656], [5.074, 5.394, 20.535], [2.473, 1.902, 22.844], [10.209, 5.402, 20.603], [3.839, 7.224, 20.777], [7.94, 1.796, 19.869], [10.493, 7.155, 24.601], [8.052, 3.652, 24.655], [3.945, 8.9, 24.232], [6.609, 7.152, 23.133], [6.333, 7.161, 20.932], [10.445, 5.408, 22.644], [3.293, 10.42, 17.679], [7.721, 1.902, 22.844], [4.603, 1.002, 16.651], [3.623, 5.416, 19.031], [7.475, 3.552, 18.834], [1.36, 3.652, 23.127], [4.89, 8.984, 20.426], [8.052, 7.151, 24.658], [5.241, 0.154, 24.605], [7.721, 5.403, 22.844], [3.11, 2.76, 17.806], [5.124, 1.965, 20.489], [7.723, 8.901, 22.845], [5.241, 3.654, 24.607], [3.945, 5.401, 24.233], [9.044, 3.903, 20.19], [1.033, 3.682, 21.07], [3.946, 1.901, 24.234], [10.392, 2.096, 17.115], [1.077, 5.426, 19.121], [10.446, 8.906, 22.644], [5.195, 5.407, 22.65], [3.702, 8.631, 18.675], [10.492, 3.653, 24.599], [2.8, 3.653, 24.655], [6.636, 5.402, 19.18], [0.959, 0.174, 20.981], [10.073, 1.749, 20.515], [6.302, 3.676, 21.015], [6.61, 0.151, 23.133], [10.121, 8.41, 16.16], [0.744, 2.412, 18.957], [1.634, 6.706, 17.057], [2.8, 0.152, 24.656], [2.454, 7.113, 19.283], [10.445, 1.907, 22.642], [2.474, 8.902, 22.841], [4.004, 0.383, 19.698], [9.197, 5.402, 24.229], [6.609, 3.652, 23.133], [5.194, 1.907, 22.649], [2.288, 3.753, 19.36], [8.899, 8.891, 18.758], [2.8, 7.152, 24.654], [10.338, 8.932, 20.56], [2.473, 5.402, 22.842], [8.729, 3.05, 17.389], [0.759, 4.037, 16.885], [4.618, 2.774, 16.858], [0.054, 10.459, 12.957], [2.68, 4.029, 12.811], [3.228, 7.826, 14.954], [6.729, 5.967, 14.628], [1.342, 0.323, 17.186], [4.385, 8.04, 13.56], [6.466, 8.929, 19.168], [4.123, 3.613, 15.182], [5.954, 5.926, 16.122], [0.176, 2.327, 14.88], [9.286, 6.026, 18.112], [6.107, 4.254, 16.835], [0.185, 5.701, 16.995], [1.489, 7.652, 14.208], [10.237, 7.612, 14.554], [3.25, 9.179, 16.043], [7.204, 0.515, 17.747], [9.454, 0.363, 15.968], [10.438, 9.589, 17.537], [10.002, 5.893, 15.323], [3.97, 1.763, 13.466], [6.263, 0.157, 20.918], [7.726, 10.479, 19.251], [0.959, 8.685, 18.803], [9.708, 0.98, 14.279]]}, "structure_after_r2SCAN": {"cell_angstrom": [10.5, 10.5, 30.0], "elements": "O O Si Si O O O O O Si O O O Si Si Si O O Si O Si O O Si O Si O Si O O O O O O O Si Si O Si O Si Si Si O O O Si Si O Si O O O O Si O O Si O O O O O O Si O O O O O Si O Hf O O O O Hf Hf Hf O O O O O Hf O Hf O Hf O O O O Hf Hf O O Hf O O O Hf Hf Hf O O O O Hf O O Hf O O Hf Hf O O O O O O O O Hf O Hf O O O O Hf O O O Hf Hf O Hf O O Hf O O O Ti O O Ti O O O O O Mo O O O Mo O Ti O O O Ti O O O Mo O Mo", "tags": "0101110001010011111010110011101101100000001000010100000110111011010100112212122211112121211122221212111212221122211211221221111211121221222112121111111111111111111111111111", "positions_angstrom": [[4.548, 9.423, 6.384], [9.843, 3.426, 9.478], [1.286, 8.733, 8.993], [0.692, 2.57, 9.826], [5.298, 2.565, 18.177], [3.704, 1.704, 10.913], [8.358, 1.677, 8.554], [8.595, 7.397, 7.848], [8.01, 4.345, 7.659], [4.16, 6.55, 10.362], [7.079, 8.586, 5.894], [0.63, 1.558, 11.075], [4.397, 6.359, 8.771], [4.321, 5.8, 7.274], [5.055, 8.658, 12.088], [3.844, 0.796, 12.246], [8.801, 8.362, 10.422], [7.674, 4.37, 11.518], [9.059, 5.277, 11.373], [0.946, 1.65, 8.536], [9.356, 7.291, 9.281], [2.76, 8.645, 8.306], [5.939, 1.195, 9.77], [3.868, 3.447, 13.437], [8.089, 6.135, 5.668], [7.242, 4.876, 6.315], [6.608, 8.228, 11.942], [4.668, 2.211, 9.747], [5.078, 10.278, 12.188], [6.336, 0.711, 5.412], [4.28, 8.12, 10.752], [0.151, 4.916, 11.718], [6.229, 2.314, 7.452], [5.273, 3.774, 12.668], [8.531, 10.369, 20.349], [0.662, 1.818, 6.926], [0.393, 9.435, 6.318], [3.767, 2.085, 8.386], [6.037, 2.273, 5.854], [2.039, 2.406, 6.35], [8.977, 3.139, 8.123], [6.831, 1.205, 8.452], [1.106, 0.091, 11.578], [0.237, 0.528, 6.019], [6.647, 10.227, 7.831], [4.456, 2.57, 5.713], [3.451, 2.866, 6.969], [8.187, 8.089, 11.931], [1.895, 8.942, 5.877], [1.787, 4.731, 11.389], [9.952, 2.892, 6.84], [6.951, 3.549, 5.342], [3.434, 4.455, 7.251], [9.718, 8.455, 5.725], [8.378, 7.651, 6.26], [2.696, 5.991, 10.865], [1.819, 3.68, 10.144], [3.227, 8.516, 6.732], [8.808, 8.823, 13.233], [7.933, 1.153, 12.984], [2.512, 10.416, 12.312], [3.613, 6.975, 6.404], [5.388, 3.632, 10.062], [5.421, 5.882, 11.143], [6.135, 9.835, 6.334], [8.963, 5.851, 9.87], [0.512, 7.299, 9.17], [8.796, 6.591, 12.348], [0.296, 9.447, 7.932], [5.799, 5.492, 6.708], [6.017, 4.401, 11.384], [1.171, 9.532, 10.37], [0.906, 0.148, 22.582], [4.741, 8.903, 22.103], [8.659, 7.102, 20.07], [10.038, 0.152, 24.055], [0.744, 7.214, 20.429], [8.743, 1.898, 23.683], [0.905, 7.149, 22.581], [8.743, 8.897, 23.685], [3.927, 6.533, 15.587], [6.574, 6.991, 16.599], [9.268, 0.577, 18.05], [3.344, 3.448, 20.147], [4.786, 7.152, 24.061], [7.185, 7.181, 18.666], [7.598, 0.148, 24.111], [4.64, 5.368, 19.993], [2.018, 1.898, 22.299], [9.805, 5.404, 20.05], [3.43, 7.181, 20.222], [7.542, 1.781, 19.35], [10.038, 7.151, 24.056], [7.598, 3.649, 24.11], [3.49, 8.897, 23.686], [6.154, 7.149, 22.588], [5.904, 7.179, 20.393], [9.99, 5.404, 22.098], [2.881, 10.52, 17.224], [7.266, 1.899, 22.299], [4.322, 0.948, 16.181], [3.221, 5.362, 18.47], [7.1, 3.556, 18.322], [0.905, 3.649, 22.582], [4.488, 8.948, 19.888], [7.597, 7.148, 24.112], [4.786, 0.15, 24.06], [7.267, 5.4, 22.298], [2.755, 2.469, 17.412], [4.683, 1.946, 20.006], [7.268, 8.898, 22.299], [4.786, 3.65, 24.062], [3.49, 5.398, 23.688], [8.644, 3.889, 19.684], [0.642, 3.701, 20.52], [3.491, 1.897, 23.688], [9.98, 2.044, 16.596], [0.697, 5.398, 18.584], [9.991, 8.903, 22.099], [4.74, 5.403, 22.104], [3.262, 8.674, 18.185], [10.038, 3.65, 24.054], [2.345, 3.649, 24.11], [6.218, 5.404, 18.677], [0.53, 0.161, 20.437], [9.631, 1.732, 19.978], [5.885, 3.656, 20.482], [6.155, 0.148, 22.588], [9.878, 8.282, 15.706], [0.312, 2.4, 18.435], [1.319, 6.656, 16.563], [2.346, 0.148, 24.11], [2.061, 7.101, 18.735], [9.99, 1.903, 22.097], [2.019, 8.899, 22.295], [3.581, 0.383, 19.224], [8.742, 5.398, 23.684], [6.154, 3.649, 22.588], [4.739, 1.904, 22.104], [1.87, 3.704, 18.82], [8.48, 8.876, 18.216], [2.345, 7.148, 24.109], [9.92, 8.917, 20.024], [2.018, 5.399, 22.297], [8.366, 3.026, 16.902], [0.458, 3.962, 16.398], [4.326, 2.683, 16.511], [0.097, 10.326, 12.8], [2.577, 4.124, 12.676], [2.946, 7.815, 14.615], [6.301, 5.853, 14.128], [0.919, 0.304, 16.675], [4.252, 8.066, 13.354], [6.053, 8.91, 18.594], [3.905, 3.826, 14.99], [5.617, 5.82, 15.67], [-0.382, 2.163, 14.391], [8.94, 5.947, 17.631], [5.92, 4.18, 16.425], [-0.127, 5.631, 16.534], [1.247, 7.549, 13.756], [10.002, 7.53, 14.096], [2.847, 9.212, 15.607], [6.805, 0.545, 17.246], [8.965, 0.2, 15.555], [10.03, 9.555, 17.029], [9.716, 5.81, 14.854], [3.804, 1.829, 13.456], [5.857, 0.135, 20.369], [7.31, 10.458, 18.736], [0.554, 8.656, 18.284], [9.301, 0.686, 13.841]]}, "run_times": ["melt and quench of 2 cells with the learned potential PET-MAD, 64 runs (172 atoms): 2,129 to 6,232 s each on 4 vCPUs (AMD EPYC, Intel Xeon).", "r²SCAN relaxation, 128 runs (172 atoms): 163 to 1,168 s each on 16 vCPUs (AMD EPYC, Intel Xeon).", "HSE06 single point, 4 runs (172 atoms): 788 to 1,011 s each on 16 vCPUs (AMD EPYC)."]}